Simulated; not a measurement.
{"fragment": "CH2CHCHC", "formula": "C4H4", "face": "C54-TiSi₂(111)", "about": "Part of a network of reactions for the thermal atomic layer deposition of TiSi2 on itself. The slab was cut from the crystal at rev-vdW-DF2's lattice (a = 4.805, b = 8.267, c = 8.541 Å), and is 6.9 Å thick, with its lowest 42% of atoms held and Si outermost. In rev-vdW-DF2 it had the lowest surface energy of 26 endings of 9 low-index faces that aren't polar, each in its smallest cell, at chemical potentials midway between those of the film's equilibria with its two neighbouring solids. In rev-vdW-DF2's tests of this slab with Cl, CO and an adatom, a finer k-mesh than the energies' moved an energy of adsorption by up to 0.01 eV (1.1%), a wider cell (where the site was the same) by 0.006 eV (0.5%), and more held layers by 0.04 eV (3.5%), where the percentages are of those energies' mean size. The film is taken to be this form of the crystal, though it may grow in another, or be amorphous.", "method": "Plane-wave PAW DFT. rev-vdW-DF2 made the structures and vibrations, from starts that learned potentials proposed, and r²SCAN+rVV10, optB88-vdW and RPBE are single points on those structures. optB88-vdW is close kin to rev-vdW-DF2, so their agreement shows little, and RPBE has no dispersion, so it binds large fragments too weakly. A star marks what is adsorbed. Each fragment is alone in its cell on a clean face, where a film that grows is crowded and rough. Energies are electronic, with no zero-point energy unless they say so. The slab is Ti24Si48, with its lowest 30 atoms held, in a cell of 1.36 nm² by 22.5 Å, with a dipole correction. Its k-mesh is 2×2 shifted for structures and 3×3 for energies, which are extrapolated from a Gaussian smearing of 0.2 eV. Each energy had a search for lower electronic states. rev-vdW-DF2's also tested for a magnet, and the other methods have spin only where it found one. Free molecules and solids were relaxed in rev-vdW-DF2 too, in cells and meshes of their own, and each method has one cutoff for them and the slab. Atoms count as bonded within 1.22 times the sum of their covalent radii plus 0.1 Å, and hollows of different stacking aren't told apart. Wavenumbers are with the slab held still, so by the reduced mass the stretch of a bond to one of its atoms is too low, by up to about half where that atom is much the lighter.", "search": "The learned potential PET-MAD relaxed 112 starts, which were made by docking it at random sites. It then tried 64 changes to the lowest. Another learned potential relaxed 144 more starts. DFT relaxed 4 of the proposed structures.", "known_errors": ["Against 9 binding energies of H, O and small molecules on Ru, Rh and Ir, derived from measurements, the mean absolute error was 0.33 eV (29% of the mean size) in rev-vdW-DF2, 0.49 (43%) in r²SCAN+rVV10, 0.33 (29%) in optB88-vdW and 0.29 (25%) in RPBE. In rev-vdW-DF2, all of them were too strong. RPBE's error is mostly that of NH₃ and two alkanes, which it binds too weakly or not at all. In rev-vdW-DF2, 7 differences between them of over 0.2 eV (0.61 on average) were 25% off, and 100% had the right sign. So rev-vdW-DF2 missed our pass mark (0.2 eV and 25%, with differences under 50% off and 85% right in sign). Trends between faces are barely tested. No measured case had a halogen, a precursor or a large ligand, or was on Mo or a compound.", "A random 75 early fragments were searched again, about three times as hard and from another seed. In rev-vdW-DF2 that found a state over 0.1 eV lower (3% of a mean formation energy) in 6 of them, by at most 0.8 eV. The larger ones among them had had about 50 to 65 starts on PET-MAD, where later ones have 112."], "first_starts_that_became_something_else_on_PET-MAD": {"cyclo[CCH(CH2)CH]*": 3, "cyclo[CCH2CHCH]*": 1, "CH2CCHC* + H*": 1}, "formation_energy_eV": {"reaction": "4 CH4(g) → CH2CHCHC* + 6 H2(g)", "rev-vdW-DF2": 4.23, "r²SCAN+rVV10": 4.84, "optB88-vdW": 4.19, "RPBE": 5.59, "range": "1.40 eV, 30% of their mean size (0.65 eV without RPBE)", "signs": "agree"}, "in_rev-vdW-DF2": {"bonded": "C to 2 Si and 1 Ti; C to 1 Ti; C to 1 Si", "bonds_to_the_slab_Å": {"C1–Si(s)": [1.83, 1.89], "C1–Ti(s)": [2.23], "C2–Ti(s)": [2.37], "C6–Si(s)": [1.94]}, "own_bonds_Å": {"C1–C2": 1.43, "C2–H3": 1.09, "C2–C4": 1.42, "C4–H5": 1.1, "C4–C6": 1.5, "C6–H7": 1.11, "C6–H8": 1.1}, "bader_charge_e": -2.32, "bader_charges_e": {"C1": -1.59, "C2": -0.13, "H3": 0.04, "C4": -0.12, "H5": 0.04, "C6": -0.59, "H7": 0.02, "H8": 0.01}, "work_function_eV": {"clean": 4.68, "with_it": 4.44}, "d_band_centre_of_the_bonded_atoms_when_clean_eV": 1.13, "largest_move_of_a_slab_atom_Å": 0.85, "poses_and_their_eV_above_it_on_the_structures_mesh": [["C to 2 Si and 1 Ti; C to 1 Ti; C to 1 Si", 0.0], ["C to 2 Si and 2 Ti; C to 1 Si", 0.08], ["C to 2 Si and 2 Ti; C to 1 Si", 0.19]], "structure_Å": "C1 0.00 0.00 0.69; C2 -0.17 -1.18 1.48; H3 -1.14 -1.51 1.86; C4 1.02 -1.90 1.75; H5 0.97 -2.86 2.28; C6 2.25 -1.04 1.81; H7 2.29 -0.53 2.79; H8 3.20 -1.59 1.68; Ti(s) 0.07 -1.63 -0.84; Si(s) -1.09 0.74 -0.58; Si(s) 1.85 0.28 0.45"}, "notes_on_the_results": {"doubts": ["It moves an atom of the slab by 0.85 Å, so it doesn't simply lie on the face as that was cut."]}, "run_times": ["a search for a fragment's poses with the learned potential PET-MAD (80 atoms): 799 s on 16 vCPUs (AMD EPYC).", "relaxations with a learned potential, and not DFT (80 atoms): 9 s on one shared H100.", "rev-vdW-DF2 relaxation of a slab, 5 runs (72 to 80 atoms): 25 to 137 s each on 16 vCPUs (AMD EPYC).", "rev-vdW-DF2 single point on a slab, with a search for lower electronic states, 4 runs (72 to 80 atoms): 15 to 350 s each on 16 vCPUs (AMD EPYC).", "r²SCAN+rVV10 single point on a slab, with a search for lower electronic states, 2 runs (72 to 80 atoms): 68 to 166 s each on 16 vCPUs (AMD EPYC).", "optB88-vdW single point on a slab, with a search for lower electronic states, 2 runs (72 to 80 atoms): 23 to 48 s each on 16 vCPUs (AMD EPYC).", "RPBE single point on a slab, with a search for lower electronic states, 2 runs (72 to 80 atoms): 31 to 51 s each on 16 vCPUs (AMD EPYC).", "rev-vdW-DF2 force constants of an adsorbate by finite differences in the DFT code, 2 runs (80 atoms): 247 to 252 s each on 16 vCPUs (AMD EPYC)."]}